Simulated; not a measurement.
{"formula": "SnS2", "space_group": "P6_3/mmc", "property": "band gap", "method": {"name": "HSE06, without phonons or spin–orbit coupling, but for the values that name the coupling", "program": "dft", "known_error": "In our tests on 150 semiconductors to which it gave 1 to 4 eV, HSE06 missed the measured gap by 0.3 eV on average, and was up to about 1 eV too narrow in ionic ones."}, "notes": ["HSE06's band edges were sought on its k-mesh, at points where the ground state's bands lie at or near their edges, and where its own levels pointed to a narrower gap. So a place that symmetry doesn't fix is usually taken from those bands, and is only rough.", "The change that spin–orbit coupling makes to the gap is from HSE06 made self-consistent with it.", "Coordinates of k are in the reciprocal axes of the conventional cell."], "caution": "The crystal's structure or ground state is in some doubt; see the notes after the results.", "structure": {"cell": {"a": 3.652, "c": 13.408}, "sites": [["Sn", "2a", 0, 0, 0], ["S", "4f", "1/3", "2/3", 0.1095]], "relaxed_in": "r²SCAN+rVV10", "starting_structure": "a calculated one from the Open Quantum Materials Database"}, "values": {"band_gap_eV": 2.25, "gap_type": "indirect", "valence_top_at": "near k = (0.14, 0, 0)", "conduction_bottom_at": "M", "least_direct_gap_eV": 2.53, "least_direct_gap_at": "M", "band_gap_with_spin_orbit_eV": 2.25, "least_direct_gap_with_spin_orbit_eV": 2.52}, "measured": ["Measured on SnS2 (CdI2 type, berndtite, P-3m1): band gap 2.2 eV.", "Measured on SnS2 (berndtite, P-3m1): band gap 2.1 eV.", "Measured on SnS2 (P-3m1): band gap 2.1 eV (n-type).", "Measured on SnS2 (P-3m1): smallest direct gap 2.88 eV (optical measurement).", "Measured on SnS2 (CdI2 type (C6), P-3m1): smallest direct gap 2.88 eV (direct transition, optical absorption)."], "ground_state": {"method": "r²SCAN+rVV10", "program": "dft", "energy_above_hull_meV_per_atom": 26, "band_gap_eV": 1.7, "band_gap_with_spin_orbit_eV": 1.7, "magnetic_order": "none"}, "notes_on_the_results": {"notes": ["The remaining notes are on the crystal's structure and ground state.", "The crystal's relaxation moved far from the starting structure.", "The crystal lies 26 meV per atom above another structure of this formula, a measured one (COD 7038079) in space group P-3m1."]}, "run_times": {"this_property": ["HSE06 single point with band energies, 2 runs (6 atoms): 8 s (50 k-points, bands at 2 k-points) and 12 s (98 k-points, bands at 5 k-points) on 16 vCPUs (AMD EPYC).", "HSE06+SOC single point with band energies (6 atoms, 50 k-points, bands at 2 k-points): 53 s on 16 vCPUs (AMD EPYC).", "Together these used 19 vCPU-minutes."]}}